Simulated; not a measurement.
{"formula": "LiNiUSe3", "space_group": "P2_1/m", "property": "Bader charges", "method": {"name": "r²SCAN, with Bader's analysis of the density", "program": "our DFT code", "known_error": "In our tests on over 100 crystals, our DFT code's and VASP's mean charges of an element differed by 0.01 e in the median, and by about 0.3 e at most, in perchlorates, where our DFT code's match a calculation with all the electrons."}, "notes": ["Sites are numbered by element in the order of the structure's list, and are given only where an element's atoms differ by 0.05 e or more.", "A Bader charge is not an oxidation state: in a salt it's usually smaller, and in an alloy it also counts how the atoms share the space.", "Our own script averages the atoms' charges, and gives any maximum of the density on a bond between two like atoms of a non-metal or metalloid to those atoms.", "Electrons between the atoms, as in an electride, count as an atom's unless the density has a maximum there.", "The values leave out spin–orbit coupling.", "The remaining notes are on the crystal's structure and ground state.", "A partly filled 5f shell has several states in r²SCAN, and a calculation can end in one that is up to 0.1 eV per atom above the lowest, with another gap and another ranking of the magnetic orders.", "The ground state's moments on uranium are the spins alone, without the orbital moments that spin–orbit coupling brings. The real moments on uranium, and their order, may be quite different, or they may vanish.", "r²SCAN puts the filled 5f levels of uranium too high and the empty ones too low, which can close a gap, and then makes its magnetic order unreliable.", "Without a U, r²SCAN can turn an insulating sulfide or selenide with moments into a metal, as r²SCAN did GaV₄S₈ in our tests, though most such metals had no gap in HSE06 either.", "r²SCAN can give a metal moments that are too large, or that the real one lacks, and can choose the wrong order."], "caution": "The crystal's structure or ground state is in some doubt; see the notes after the results.", "values": {"mean_charges_e": {"Li": 0.9, "Ni": 0.25, "U": 1.91, "Se": -1.02}, "charges_of_unlike_sites_e": {"Se1": -1.19, "Se2": -0.8, "Se3": -1.07}, "mean_basin_volumes_Å3": {"Li": 3.8, "Ni": 12.3, "U": 20.7, "Se": 30.4}}, "structure": {"cell": {"a": 7.884, "b": 3.863, "c": 8.577, "beta": 101.19}, "sites": [["Li", "2e", 0.1481, 0.25, 0.1472], ["Ni", "2e", 0.5778, 0.25, 0.5758], ["U", "2e", 0.6767, 0.25, 0.2398], ["Se", "2e", 0.0881, 0.25, 0.8343], ["Se", "2e", 0.2723, 0.25, 0.4856], ["Se", "2e", 0.5928, 0.25, 0.8608]], "relaxed_in": "r²SCAN", "starting_structure": "a calculated one from the Alexandria database"}, "ground_state": {"method": "r²SCAN", "program": "our DFT code", "energy_above_hull_meV_per_atom": 46, "magnetic_order": "ferrimagnetic", "kind_of_order_is_decided_in_this_method": false}, "notes_on_the_results": {"notes": ["The remaining notes are on the crystal's structure and ground state.", "The magnetic order is undecided, since the lowest states are too close to rank with confidence."]}, "run_times": {"this_property": ["Our DFT code, r²SCAN single point with Bader charges (12 atoms, 396 k-points, spin-polarised): 16 min on 16 vCPUs (Intel Xeon)."]}}